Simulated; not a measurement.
{"formula": "Be4TeO7", "space_group": "F-43m", "property": "surface energy and band edges", "of": {"face": "(1 1 0)", "termination": "half a plane of Be2O4, with Be2TeO3 at 1.35 Å beneath it as cut"}, "method": {"name": "r²SCAN on a slab, with HSE06 for the band edges that are marked so", "program": "dft", "known_error": "In our tests on ten faces, ionisation energies were on average 0.4 eV off in HSE06 and 0.8 in r²SCAN, and up to 1.1 and 1.7 too low (MgO), and seven faces' affinities 0.3 and 0.4 eV off on average, and up to 0.9 and 1.2; the surface energy is untested."}, "notes": ["The cut parts groups that share a corner in the crystal, and leaves the bridging O on only one of them. Such a face may bond again in a way that wasn't found, and lie much lower.", "The band edges are the crystal's own, and leave out the face's states in the gap.", "The cut leaves half of one plane on each side, and a face that ends in a whole plane can have very different values.", "The cut breaks 14.8 Be–O (1.64 Å) bonds per nm², for the two new faces together.", "The slab is bare and stoichiometric. A learned potential (PET-OMat) chose its cut and starting positions, from which r²SCAN relaxed it, with its middle held. A reconstruction may have been missed.", "The values leave out spin–orbit coupling.", "The remaining notes are on the crystal's structure and ground state.", "The gap in r²SCAN is typically 20 to 30% too narrow, by our tests."], "structure": {"cell": {"a": 7.581}, "sites": [["Be", "16e", 0.373, 0.373, 0.373], ["Te", "4a", 0, 0, 0], ["O", "4c", 0.25, 0.25, 0.25], ["O", "24f", 0.2533, 0, 0]], "relaxed_in": "r²SCAN", "starting_structure": "a measured one from the Crystallography Open Database", "slab": {"atoms": 72, "thickness_A": 16.1, "surface_cell": {"a": 5.36, "b": 7.58, "gamma": 90.0}}}, "values": {"surface_energy_J_per_m2": 1.28, "ionisation_energy_eV": 8.56, "electron_affinity_eV": 6.17, "ionisation_energy_hse06_eV": 9.48, "electron_affinity_hse06_eV": 5.95, "gap_at_face_eV": 1.75, "filled_surface_states_above_valence_top_eV": 0.64, "tensile_surface_stress_averaged_over_directions_N_per_m": -0.6, "outer_atoms_move_out_from_slab_middle_A": {"Be": -0.22, "O": 0.04}}, "ground_state": {"method": "r²SCAN", "program": "dft", "energy_above_hull_meV_per_atom": 0, "magnetic_order": "none"}, "run_times": {"this_property": ["The learned potential PET-OMat, first guess at the structure, which DFT may not use (12 atoms): 7 s on 4 vCPUs (Intel Xeon).", "The learned potential PET-OMat, screening and relaxations of candidate slabs, 2 runs (at most 128 atoms): 2.4 min (1 face) and 6.4 min (7 faces) on 16 vCPUs (AMD EPYC).", "r²SCAN relaxation in a fixed cell, 2 runs (9 k-points, cell with vacuum): 14 s (48 atoms, 6 steps) and 22 s (72 atoms, 5 steps) on 16 vCPUs (AMD EPYC).", "r²SCAN single point, 4 runs: from 9 s (12 atoms, 108 k-points) to 43 s (48 atoms, 12 k-points, cell with vacuum) on 4 vCPUs (AMD EPYC), summing to 94 s.", "r²SCAN single point, 4 runs: from 18 s (72 atoms, 12 k-points, cell with vacuum) to 3.5 min (108 atoms, 55 k-points, cell with vacuum) on 16 vCPUs (AMD EPYC), summing to 5.1 min.", "r²SCAN single point with band energies (72 atoms, 12 k-points, bands at 22 k-points, cell with vacuum): 44 s on 16 vCPUs (AMD EPYC).", "r²SCAN single point with band energies, 2 runs (12 atoms, bands at 1 k-point): 5 s (4×4×4 k-mesh) and 6 s (5×5×5 k-mesh) on 4 vCPUs (AMD EPYC).", "HSE06 single point (12 atoms, 5×5×5 k-mesh): 9 s on 16 vCPUs (AMD EPYC).", "HSE06 single point (48 atoms, 6 k-points, cell with vacuum): 36 s on 16 vCPUs (AMD EPYC).", "Together these used 4.4 vCPU-hours.", "These runs were for 2 cuts of its faces together."]}}